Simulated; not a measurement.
{"formula": "LaRhH4", "space_group": "Immm", "property": "Bader charges", "method": {"name": "r²SCAN, with Bader's analysis of the density", "program": "our DFT code", "known_error": "In our tests on over 100 crystals, our DFT code's and VASP's mean charges of an element differed by 0.01 e in the median, and by about 0.3 e at most, in perchlorates, where our DFT code's match a calculation with all the electrons."}, "notes": ["A Bader charge is not an oxidation state: in a salt it's usually smaller, and in an alloy it also counts how the atoms share the space.", "Our own script averages the atoms' charges, and gives any maximum of the density on a bond between two like atoms of a non-metal or metalloid to those atoms."], "structure": {"cell": {"a": 4.13, "b": 4.635, "c": 6.894}, "sites": [["La", "2a", 0, 0, 0], ["Rh", "2c", 0.5, 0.5, 0], ["H", "8l", 0, 0.2575, 0.3336]], "relaxed_in": "r²SCAN", "starting_structure": "a calculated one from the Alexandria database"}, "values": {"mean_charges_e": {"La": 1.89, "Rh": -0.3, "H": -0.4}, "mean_basin_volumes_Å3": {"La": 20.1, "Rh": 20.8, "H": 6.3}}, "ground_state": {"method": "r²SCAN", "program": "our DFT code", "energy_above_hull_meV_per_atom": 0, "magnetic_order": "none"}, "notes_on_the_results": {"notes": ["The remaining notes are on the crystal's structure and ground state.", "At its size, the gap in r²SCAN is typically 20 to 40% too narrow, by our tests, and can be under half the real one."]}, "run_times": {"this_property": ["Our DFT code, r²SCAN single point with Bader charges (6 atoms, 576 k-points): 11 s on 4 vCPUs (Intel Xeon)."]}}